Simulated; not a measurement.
{"reaction": "[Fe(H₂O)₆]³⁺ + C₇H₆N₂ ⇌ [Fe(C₇H₆N₂)(H₂O)₅]³⁺ + H₂O", "what": "Binding of C₇H₆N₂, to give Fe(III) with 1 × benzimidazole, at a net charge of +3", "ligand": {"name": "benzimidazole", "as_a_neutral_molecule": "C₇H₆N₂", "SMILES_without_its_movable_protons,_and_with_its_donors_numbered": "c12ccccc1[n-:1]c[n:2]2"}, "about": "An equilibrium in water at 25 °C and infinite dilution, of the sort that decides what wet etches, cleans and polishes dissolve and keep in solution. A complex here has one central atom, and is given in its lowest form found, with whatever number of bound waters that has. Ions and ligands are crossed to fill series, so many of these species would really precipitate, polymerise or react further, or form too slowly to be seen, and none of that is considered.", "series": ["Binding of C₇H₆N₂, to give M(III) with 1 × benzimidazole, at a net charge of +3", "Binding of L, with a charge of 0, to give Fe(III) with 1 × L, at a net charge of +3", "Binding of C₇H₆N₂, to give Fe(III) with n × benzimidazole, at a net charge of +3"], "method": {"solvent": "There are two models of the water, both inside a continuum. The fuller one gives each solute 12 explicit outer waters, beyond any that are bound to its centre. The other has no outer waters. The continuum has no hydrogen bonds, and hydrates small or highly charged ions too weakly, so without outer waters a reaction that neutralises charge is often too favourable by many powers of ten.", "structures": "The learned potential OrbMol-v2, with a cheap continuum and corrections from DFT, searched the number of bound waters, the donors, the protons' places, the shape and the conformation. The lowest forms were then relaxed in B3LYP-D4 by PySCF, in C-PCM water with SMD's radii, with def2-SVP on H to F, def2-TZVP on heavier atoms (less the main groups' f functions), and diffuse functions on N, chalcogens and halogens. They were ranked by their free energy in ωB97M-V, the main method, less 8 kJ/mol for each bound water, which is our estimate of its gain from outer waters. The lowest was given outer waters, as were any close second and any likely form with one or two more bound waters, which may last only among outer ones. The lowest of those was then taken, by that method and the potential's vibrations, or by DFT's own where those were in doubt. It's used in every method. The model with no outer waters uses the form from which that cluster was begun, which needn't be its own lowest. Except under its clusters, a species is described below as it is with no outer waters.", "outer_waters": "The learned potential searched about 250 arrangements of the outer waters on that form, and B3LYP-D4 relaxed the whole of the likeliest cluster in which the solute keeps its protons and ligands. Its vibrations are from one-sided differences of DFT's forces, less the potential's estimate of their anharmonic error. A solute X has the chemical potential of X(H₂O)₁₂, less that of (H₂O)₁₂ at a twelfth of the liquid's concentration. One minimum so stands for the liquid's many arrangements. Bound waters may come off as it relaxes, which leaves more than 12 outer ones, and those further ones are subtracted at water's own chemical potential. The solute's conformation isn't searched again among the waters, so it may keep an inner hydrogen bond that they would really open. A free ligand, or an ion with only water's ligands, usually has the mean of two or three independent searches. Any CCSD(T) value with outer waters is ωB97M-V's, plus what CCSD(T) changes in the reaction without them, in which each proton is for this counted as H₃O⁺ less H₂O. There is none if a species has another form among the waters.", "free_energies": "All methods share the terms for nuclear motion: a rigid rotor with B3LYP-D4's unscaled harmonic vibrations, from differences of its forces, with Grimme's free-rotor entropy for modes under about 100 cm⁻¹. Small imaginary wavenumbers, which waters' nearly free turns often give, count as real. The terms include the spin's multiplicity and the symmetry number, which for a complex and its clusters is that of its donors on the nearest ideal polyhedron, halved if it's chiral and its ligand isn't. A linear complex has the whole molecule's, if that is larger. Other forms, conformers and orbital degeneracy aren't counted. Solutes are at 1 mol/L, and water is the pure liquid.", "stand_ins": "So it searched again, with a closed-shell element standing in for the centre, for the forms of [Fe(C₇H₆N₂)(H₂O)₅]³⁺. DFT relaxed both results with the real element, and the second was taken if it was clearly lower or a new form.", "energies": "Final energies are single points by PySCF, in the def2-TZVPD basis with density fitting, in SMD's continuum of water at 25 °C, with SMD18's radii for Br and I and at least 2 Å for each metal. Elements past Kr have def2's scalar-relativistic core potentials, and there is no other relativity, no spin–orbit coupling and no counterpoise correction. The second continuum is C-PCM, with 1.2 times the van der Waals radii (1.32 Å for H, and at least 2.4 Å for metals) and no surface tensions. The values in a vacuum are on the same structures. There most ions with two or more negative charges don't bind their last electrons, which only the basis holds in. Open shells are unrestricted. Several fillings of the centre's open shell were tried where its levels lie close.", "water": "With outer waters, a water molecule's chemical potential is the step from (H₂O)₁₂ to (H₂O)₁₃, by the means of about 16 searches of each. Without them, it's that of one molecule in the continuum, at 55.34 mol/L.", "properties": "Charges, spins and Wiberg's bond orders are of ωB97M-V's orbitals in SMD, in intrinsic atomic orbitals that are built on the free atoms' Hartree–Fock orbitals. The frontier levels are that calculation's too, where the lowest empty one is often a diffuse state, and the dipole is about the centre of mass.", "tests": "Of 464 species that were searched again with twice the starts, 13 came out over 14 kJ/mol lower with outer waters, which is 2.5 powers of ten in a constant, and 13 as much higher. The largest fall was 25 kJ/mol. Of 925 searches of outer waters on ions that had several, 1 ended over 25 kJ/mol above their middle one, or the lower of two. Such a stray is left out, but wouldn't be noticed in a complex with a ligand, which nearly always has only one. In 189 reactions with no outer waters, ωB97M-V/def2-QZVPPD was 2.9 kJ/mol from the main method on average (4.2% of their free energies' mean size). In 189 reactions with no outer waters, ωB97M-V by Psi4 was 0.9 kJ/mol from the main method on average (1.3% of their free energies' mean size).", "runs": "The runs below include those on rival forms, whose warnings needn't apply to the forms that are used."}, "doubts": ["Some of these results are doubtful; see the notes after them."], "results": [{"model": "with 12 outer waters", "equation": "[Fe(H₂O)₆]³⁺ + C₇H₆N₂ ⇌ [Fe(C₇H₆N₂)(H₂O)₅]³⁺ + H₂O", "known_error": "Against 553 binding constants that were measured, or follow from measured constants, ωB97M-V's values with 12 outer waters were 2.5 powers of ten off on average (50% of their mean size), with a mean error of +1.8. The other methods' average misses were: PBE0-D3(BJ) 3.3, r²SCAN-D4 2.9, CCSD(T) 2.5 (on 131). Between like-charged cases that differ only in the ion or the ligand, the 2741 changes were off by 67% of their measured mean size, and 92% of the 1754 of a power of ten or more had the right sign. Within one oxidation state, the 2708 changes were off by 67% of their measured mean size, and 92% of the 1736 of a power of ten or more had the right sign. The check of ωB97M-V, whose marks were 2 powers of ten, 50% and 85%, was missed. For the 270 with a ligand that we class, like this one, as binding by one donor, the mean error was +0.3, with a standard deviation of 1.9. For the 19 with this ion, the mean error was +2.4, with a standard deviation of 4.2. Too few have this case's charges or this ligand to give an error for those.", "scatter": "Independent searches of one solute's outer waters scatter by about 6 kJ/mol, which here is a standard deviation of about 1.3 in the value.", "log₁₀ K of binding": {"ωB97M-V": 5.1, "PBE0-D3(BJ)": 5.5, "r²SCAN-D4": 4.9}, "agreement": "The 3 methods agree in sign, and span 0.6, or 12% of ωB97M-V's value. They share the structures and the model of the water, whose errors aren't in that spread."}, {"model": "with no outer waters", "equation": "[Fe(H₂O)₆]³⁺ + C₇H₆N₂ ⇌ [Fe(C₇H₆N₂)(H₂O)₅]³⁺ + H₂O", "known_error": "Against 553 binding constants that were measured, or follow from measured constants, ωB97M-V's values with no outer waters were 9.3 powers of ten off on average (185% of their mean size), with a mean error of +9.3. The other methods' average misses were: PBE0-D3(BJ) 10.0, r²SCAN-D4 10.1, LC-ωPBE-D3(BJ) 10.4, CCSD(T) 9.1 (on 188). Between like-charged cases that differ only in the ion or the ligand, the 2741 changes were off by 121% of their measured mean size, and 93% of the 1754 of a power of ten or more had the right sign. Within one oxidation state, the 2708 changes were off by 120% of their measured mean size, and 93% of the 1736 of a power of ten or more had the right sign. The check of ωB97M-V, whose marks were 2 powers of ten, 50% and 85%, was missed. For the 270 with a ligand that we class, like this one, as binding by one donor, the mean error was +6.9, with a standard deviation of 5.1. For the 19 with this ion, the mean error was +18.2, with a standard deviation of 9.7. Too few have this case's charges or this ligand to give an error for those.", "log₁₀ K of binding": {"ωB97M-V": 4.7, "PBE0-D3(BJ)": 5.8, "r²SCAN-D4": 5.9, "LC-ωPBE-D3(BJ)": 6.2}, "agreement": "The 4 methods agree in sign, and span 1.5, or 32% of ωB97M-V's value. They share the structures and the model of the water, whose errors aren't in that spread.", "in_another_continuum": {"ωB97M-V in C-PCM": 7.2}}], "free_energy's_parts_kJ_per_mol": {"ωB97M-V energy in SMD": -46.7, "B3LYP-D4 nuclear motion, with spin and symmetry": 19.8, "total with no outer waters": -26.9, "ωB97M-V change to the model with outer waters": -2.2, "total with 12 outer waters": -29.1}, "species": [{"species": "[Fe(H₂O)₆]³⁺", "spin": "sextet", "spins_tried": ["sextet"], "ωB97M-V_⟨S²⟩": 8.754, "coordination_number": 6, "shape": "octahedral", "bonds_to_the_centre": [{"donor": "H₂O", "B3LYP-D4_lengths_Å": [2.031, 2.032, 2.033, 2.034, 2.035, 2.036], "ωB97M-V_bond_orders": [0.27, 0.26, 0.27, 0.27, 0.27, 0.27]}], "ωB97M-V_charges_e": {"Fe": 2.03, "H₂O, on average": 0.16}, "ωB97M-V_spin_on_the_centre": 4.42, "most_positive_proton": {"on": "O", "ωB97M-V_charge_e": 0.46, "B3LYP-D4_bond_length_Å": 0.974}, "ωB97M-V_levels_eV": {"highest filled": -12.939, "lowest empty": -2.692}, "ωB97M-V_dipole_D": 3.85, "ωB97M-V_SMD_solvation_energy_kJ_per_mol": -1959.8, "B3LYP-D4_zero_point_energy_kJ_per_mol": 389.2, "symmetry_number": 24, "searched": {"relaxations by the learned potential": 264, "constitutions ranked by DFT": 7, "forms that DFT began to relax": 4}, "its_clusters_with_outer_waters": [{"hydrogen_bonds_given_to_the_outer_waters": 12, "hydrogen_bonds_taken_from_them": 2, "ωB97M-V_charge_on_them_e": 1.03, "B3LYP-D4_bonds_to_the_centre_Å": {"H₂O": [2.023, 2.024, 2.038, 2.044, 2.055, 2.057]}, "ωB97M-V_chemical_potential_less_that_with_no_outer_waters_kJ_per_mol": -102.1}, {"hydrogen_bonds_given_to_the_outer_waters": 12, "hydrogen_bonds_taken_from_them": 1, "ωB97M-V_charge_on_them_e": 1.04, "B3LYP-D4_bonds_to_the_centre_Å": {"H₂O": [2.01, 2.022, 2.025, 2.03, 2.066, 2.083]}, "ωB97M-V_chemical_potential_less_that_with_no_outer_waters_kJ_per_mol": -101.3}, {"hydrogen_bonds_given_to_the_outer_waters": 12, "hydrogen_bonds_taken_from_them": 1, "ωB97M-V_charge_on_them_e": 1.06, "B3LYP-D4_bonds_to_the_centre_Å": {"H₂O": [2.021, 2.022, 2.025, 2.046, 2.066, 2.074]}, "ωB97M-V_chemical_potential_less_that_with_no_outer_waters_kJ_per_mol": -102.6}]}, {"species": "C₇H₆N₂", "spin": "singlet", "the_ligands'_movable_protons_are_on": {"ring N": 1}, "most_positive_proton": {"on": "N", "ωB97M-V_charge_e": 0.364, "B3LYP-D4_bond_length_Å": 1.017}, "ωB97M-V_most_negative_donor's_charge_e": -0.49, "ωB97M-V_levels_eV": {"highest filled": -8.645, "lowest empty": 1.216}, "ωB97M-V_dipole_D": 5.38, "ωB97M-V_SMD_solvation_energy_kJ_per_mol": -44.0, "B3LYP-D4_zero_point_energy_kJ_per_mol": 311.4, "symmetry_number": 1, "searched": {"relaxations by the learned potential": 132, "constitutions ranked by DFT": 1, "forms that DFT began to relax": 1}, "its_clusters_with_outer_waters": [{"hydrogen_bonds_given_to_the_outer_waters": 1, "hydrogen_bonds_taken_from_them": 2, "ωB97M-V_charge_on_them_e": -0.07, "ωB97M-V_chemical_potential_less_that_with_no_outer_waters_kJ_per_mol": 14.3}, {"hydrogen_bonds_given_to_the_outer_waters": 1, "hydrogen_bonds_taken_from_them": 1, "ωB97M-V_charge_on_them_e": -0.07, "ωB97M-V_chemical_potential_less_that_with_no_outer_waters_kJ_per_mol": 15.7}, {"hydrogen_bonds_given_to_the_outer_waters": 1, "hydrogen_bonds_taken_from_them": 2, "ωB97M-V_charge_on_them_e": -0.07, "ωB97M-V_chemical_potential_less_that_with_no_outer_waters_kJ_per_mol": 17.4}]}, {"species": "[Fe(C₇H₆N₂)(H₂O)₅]³⁺", "spin": "sextet", "spins_tried": ["sextet"], "ωB97M-V_⟨S²⟩": 8.755, "coordination_number": 6, "shape": "octahedral", "opposite_each_other": ["H₂O and H₂O", "H₂O and H₂O", "H₂O and ring N of C₇H₆N₂"], "bonds_to_the_centre": [{"donor": "ring N of C₇H₆N₂", "B3LYP-D4_lengths_Å": [2.017], "ωB97M-V_bond_orders": [0.37]}, {"donor": "H₂O", "B3LYP-D4_lengths_Å": [2.05, 2.063, 2.063, 2.074, 2.097], "ωB97M-V_bond_orders": [0.25, 0.25, 0.25, 0.24, 0.21]}], "ωB97M-V_charges_e": {"Fe": 1.99, "C₇H₆N₂": 0.27, "H₂O, on average": 0.15}, "ωB97M-V_spin_on_the_centre": 4.39, "the_ligands'_movable_protons_are_on": {"ring N": 1}, "most_positive_proton": {"on": "O", "ωB97M-V_charge_e": 0.457, "B3LYP-D4_bond_length_Å": 0.973}, "ωB97M-V_levels_eV": {"highest filled": -9.277, "lowest empty": -2.613}, "ωB97M-V_dipole_D": 22.07, "B3LYP-D4_zero_point_energy_kJ_per_mol": 642.7, "symmetry_number": 4, "searched": {"relaxations by the learned potential": 528, "constitutions ranked by DFT": 22, "forms that DFT began to relax": 16}, "other_forms": [{"form": "[Fe(C₇H₆N₂)(H₂O)₅]³⁺", "spin": "sextet", "shape": "octahedral", "donors": {"ring N of C₇H₆N₂": 1, "H₂O": 5}, "the_ligands'_movable_protons_are_on": {"ring N": 1}, "free_energy_above_it_with_no_outer_waters_kJ_per_mol": {"ωB97M-V": 0.8, "PBE0-D3(BJ)": 0.5, "r²SCAN-D4": 0.3, "LC-ωPBE-D3(BJ)": 0.9}}, {"form": "[Fe(C₇H₆N₂)(H₂O)₆]³⁺", "spin": "sextet", "shape": "pentagonal bipyramidal", "donors": {"ring N of C₇H₆N₂": 1, "H₂O": 6}, "the_ligands'_movable_protons_are_on": {"ring N": 1}, "free_energy_above_it_with_no_outer_waters_kJ_per_mol": {"ωB97M-V": 46.4, "PBE0-D3(BJ)": 51.7, "r²SCAN-D4": 43.4, "LC-ωPBE-D3(BJ)": 54.8}}], "B3LYP-D4_harmonic_wavenumbers_cm⁻¹": "37 52 66 86 110 115 123 145 152 156 157 166 171 179 184 192 205 226 243 270 295 312 320 347 363 385 403 420 432 434 437 445 555 583 618 643 645 654 657 658 668 679 769 790 792 890 894 917 980 997 1025 1031 1120 1150 1163 1214 1258 1285 1314 1402 1448 1489 1513 1532 1570 1571 1579 1584 1586 1639 1667 3195 3206 3218 3236 3282 3572 3712 3715 3716 3718 3728 3792 3794 3794 3801 3808", "B3LYP-D4_atoms_Å": "Fe 0.000 0.000 0.000; C 2.503 -1.638 3.025; C 2.850 -2.651 3.917; C 2.021 -3.775 3.934; C 0.895 -3.874 3.091; C 0.554 -2.855 2.200; C 1.382 -1.725 2.174; N 1.321 -0.550 1.421; C 2.358 0.206 1.811; N 3.080 -0.403 2.752; H 3.723 -2.565 4.566; H 2.249 -4.595 4.619; H 0.272 -4.770 3.138; H -0.321 -2.933 1.556; H 2.595 1.193 1.416; O -1.599 -0.486 1.187; O -0.048 1.968 0.651; O -1.411 0.587 -1.436; O 1.492 0.560 -1.310; O -0.070 -1.863 -0.885; H 3.914 -0.011 3.191; H -1.531 -0.467 2.158; H -2.480 -0.152 0.946; H 0.194 2.662 0.012; H -0.863 2.266 1.092; H -1.519 1.536 -1.620; H -1.421 0.130 -2.294; H 1.234 0.769 -2.225; H 2.308 0.032 -1.357; H 0.159 -1.921 -1.829; H -0.872 -2.399 -0.753", "its_clusters_with_outer_waters": [{"hydrogen_bonds_given_to_the_outer_waters": 10, "hydrogen_bonds_taken_from_them": 0, "ωB97M-V_charge_on_them_e": 0.93, "B3LYP-D4_bonds_to_the_centre_Å": {"ring N of C₇H₆N₂": [2.084], "H₂O": [2.015, 2.037, 2.043, 2.046, 2.068]}, "ωB97M-V_chemical_potential_less_that_with_no_outer_waters_kJ_per_mol": -97.4}], "the_first_cluster's_B3LYP-D4_atoms_Å": "Fe 0.000 0.000 0.000; C 2.000 -1.517 3.520; C 2.154 -2.469 4.530; C 1.285 -3.558 4.498; C 0.301 -3.685 3.492; C 0.152 -2.732 2.487; C 1.022 -1.633 2.509; N 1.131 -0.522 1.672; C 2.124 0.218 2.154; N 2.671 -0.334 3.250; H 2.918 -2.361 5.303; H 1.366 -4.330 5.266; H -0.360 -4.555 3.504; H -0.610 -2.835 1.717; H 2.466 1.159 1.728; O -1.646 -0.370 1.102; O 0.077 1.969 0.554; O -1.251 0.476 -1.576; O 1.708 0.379 -1.055; O -0.005 -1.911 -0.707; H 3.444 0.062 3.781; H -1.668 -0.163 2.072; H -2.565 -0.276 0.713; H 0.097 2.656 -0.164; H -0.602 2.275 1.236; H -1.737 1.344 -1.583; H -0.891 0.341 -2.494; H 1.688 1.040 -1.803; H 2.318 -0.360 -1.315; H 0.320 -2.048 -1.652; H -0.879 -2.383 -0.618; O -3.928 2.515 0.717; H -4.145 1.562 0.586; H -4.766 2.963 0.907; O 0.935 -2.208 -3.144; H 1.871 -2.051 -2.902; H 0.633 -1.370 -3.564; O 3.357 -1.605 -1.841; H 4.207 -1.325 -2.214; H 3.578 -2.270 -1.169; O -4.071 -0.146 0.107; H -4.619 -0.903 0.440; H -4.061 -0.225 -0.859; O -1.689 2.744 2.328; H -1.699 1.981 2.943; H -2.541 2.687 1.836; O 1.507 2.180 -3.015; H 0.984 2.882 -2.551; H 2.297 2.610 -3.376; O -2.575 2.828 -1.616; H -3.187 2.942 -2.359; H -3.131 2.832 -0.795; O -1.589 0.288 3.707; H -0.762 -0.006 4.122; H -2.297 -0.029 4.292; O -0.051 3.755 -1.459; H 0.065 4.700 -1.281; H -1.020 3.607 -1.597; O -5.474 -2.250 1.076; H -5.621 -2.949 0.419; H -4.999 -2.691 1.799; O -0.095 0.220 -3.982; H 0.516 0.984 -3.854; H -0.584 0.388 -4.802; O -2.374 -3.145 -0.500; H -3.006 -2.565 -0.044; H -2.326 -3.940 0.054"}], "notes_on_the_results": {"doubts": ["[Fe(C₇H₆N₂)(H₂O)₅]³⁺: There is no value by ωB97M-V in a vacuum, since its electronic state isn't the one in water."]}, "run_times": ["a search by a learned potential (OrbMol-v2, with a cheap continuum), with single points by B3LYP-D4 in C-PCM water in PySCF, 3 runs (3 to 22 atoms): 18 to 140 s each on 8 vCPUs (AMD EPYC, Intel Xeon).", "relaxation of the likeliest forms by B3LYP-D4 in C-PCM water, in PySCF (22 atoms): 554 s on 8 vCPUs (AMD EPYC).", "a search by a learned potential (OrbMol-v2, with a cheap continuum), with single points and forces by B3LYP-D4 in C-PCM water in PySCF, 3 runs (22 to 34 atoms): 166 to 2,542 s each on 8 vCPUs (AMD EPYC, Intel Xeon).", "relaxation of the likeliest forms by B3LYP-D4 in C-PCM water, in PySCF, 2 runs (3 to 15 atoms): 17 to 69 s each on 4 vCPUs (AMD EPYC).", "vibrations by B3LYP-D4 in C-PCM water, in PySCF, 2 runs (3 to 15 atoms): 5 to 430 s each on 4 vCPUs (AMD EPYC).", "def2-TZVPD single points in PySCF, in four functionals in SMD water, and in ωB97M-V also in C-PCM and a vacuum, 5 runs (3 to 22 atoms): 11 to 854 s each on 4 vCPUs (AMD EPYC).", "vibrations by B3LYP-D4 in C-PCM water, in PySCF (19 atoms): 302 s on 16 vCPUs (AMD EPYC).", "a search of outer waters by a learned potential (OrbMol-v2, with a cheap continuum), 8 runs (51 to 67 atoms): 899 to 1,928 s each on 32 vCPUs (AMD EPYC, Intel Xeon).", "relaxation with outer waters by B3LYP-D4 in C-PCM water, in PySCF, 6 runs (51 to 55 atoms): 857 to 1,444 s each on 16 vCPUs (AMD EPYC, Intel Xeon).", "vibrations with outer waters by B3LYP-D4 in C-PCM water, in PySCF, 21 runs (51 to 67 atoms): 1,119 to 5,801 s each on 32 vCPUs (AMD EPYC, Intel Xeon).", "def2-TZVPD single points in PySCF, in three functionals in SMD water, 6 runs (51 to 55 atoms): 798 to 1,897 s each on 16 vCPUs (AMD EPYC, Intel Xeon).", "relaxation of the likeliest forms by B3LYP-D4 in C-PCM water, in PySCF, 2 runs (31 to 34 atoms): 5,211 to 5,661 s each on 16 vCPUs (AMD EPYC, Intel Xeon).", "a search by a learned potential (OrbMol-v2, with a cheap continuum and a closed-shell stand-in for the centre), with single points and forces by B3LYP-D4 in C-PCM water in PySCF (31 atoms): 756 s on 8 vCPUs (Intel Xeon).", "def2-TZVPD single points in PySCF, in four functionals in SMD water, and in ωB97M-V also in C-PCM and a vacuum, 4 runs (31 to 34 atoms): 1,979 to 4,373 s each on 8 vCPUs (AMD EPYC).", "vibrations by B3LYP-D4 in C-PCM water, in PySCF, 3 runs (31 to 34 atoms): 1,241 to 1,684 s each on 32 vCPUs (AMD EPYC, Intel Xeon).", "relaxation with outer waters by B3LYP-D4 in C-PCM water, in PySCF, 2 runs (67 atoms): 1,550 to 1,901 s each on 32 vCPUs (AMD EPYC).", "def2-TZVPD single points in PySCF, in three functionals in SMD water, 2 runs (67 atoms): 1,781 to 3,540 s each on 32 vCPUs (AMD EPYC, Intel Xeon)."]}